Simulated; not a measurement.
{"formula": "BaPuO2N", "space_group": "P4/mmm", "property": "refractive index and optical absorption", "method": {"name": "r²SCAN by independent particles, moved to HSE06's gap, without excitons, local fields, phonons or spin–orbit coupling", "program": "dft", "known_error": "In our test on PbTe, whose gap spin–orbit coupling nearly closes, this method falsely made it a solar cell of 28% efficiency."}, "notes": ["Spin–orbit coupling, which is left out, splits a partly filled f shell, and may change the gap and this spectrum markedly.", "The onsets share the error of HSE06's gap. We have no test on such magnets, and in our tests on four magnetic dioxides of actinides HSE06 missed the measured gap by 0.3 eV on average.", "The remaining notes are on the crystal's structure and ground state.", "A partly filled 5f shell has several states in r²SCAN, and a calculation can end in one that is up to 0.1 eV per atom above the lowest, with another gap and another ranking of the magnetic orders.", "r²SCAN puts the filled 5f levels of plutonium too high and the empty ones too low, so the real gap may be much wider than r²SCAN's, as it was by 1.5 to 2 eV in our tests of three dioxides.", "The ground state's two gaps alone don't show whether spin–orbit coupling has inverted the bands.", "With spin–orbit coupling a gap in r²SCAN is usually too narrow, unless the bands are inverted, so it needn't be nearer the real one than the gap without.", "r²SCAN can choose the wrong magnetic order, or give one to a crystal that really has none."], "caution": "Some of these results are doubtful; see the notes after them.", "values": {"refractive_index_at_long_wavelengths": 2.43, "electronic_permittivity": 5.91, "refractive_index_at_589_nm": 2.57, "refractive_index_at_589_nm_by_polarisation": {"across c": 2.3, "along c": 3.03}, "birefringence_at_long_wavelengths": 0.626, "birefringence_at_589_nm": 0.748, "abbe_number": null, "onset_of_direct_absorption_at_1_per_μm_eV": 2.97, "onset_above_band_gap_eV": 0.81, "onset_of_direct_absorption_at_10_per_μm_eV": 3.33, "direct_absorption_at_589_nm_per_μm": 0, "efficiency_of_an_ideal_solar_cell_0.5_μm_thick_by_direct_absorption_percent": 4.0}, "structure": {"cell": {"a": 4.426, "c": 4.173}, "sites": [["Ba", "1a", 0, 0, 0], ["Pu", "1d", 0.5, 0.5, 0.5], ["O", "2e", 0, 0.5, 0.5], ["N", "1c", 0.5, 0.5, 0]], "relaxed_in": "r²SCAN", "starting_structure": "a calculated one from the Alexandria database"}, "ground_state": {"method": "r²SCAN", "program": "dft", "energy_above_hull_meV_per_atom": 51, "magnetic_order": "ferrimagnetic"}, "notes_on_the_results": {"notes": ["Spin–orbit coupling takes much of r²SCAN's gap, so this spectrum, which lacks it, may be far from the real one.", "Every transition is moved up by 1.90 eV, which makes the least direct gap 2.57 eV, as in HSE06. The band gap in HSE06 is 2.16 eV, and without a phonon or the flip of a spin nothing is absorbed between the two.", "The transition across r²SCAN's least direct gap is forbidden or nearly so: its Kane energy 2|p|²/m is under 0.01 eV. The first transition at that point whose mean Kane energy is 1 eV or more lies 2.12 eV higher.", "Direct absorption that is under 1 per μm, but can still matter in a thick piece, begins at the least direct gap of 2.57 eV.", "The polarisations' onsets lie close together: their spread, from where one reaches 1 per μm to where all do, is 0.04 eV.", "Up to 10 eV, the mean ε₂, smoothed by 0.1 eV, has peaks of 3.0 at 3.5 eV, 10 at 4.7 eV, 6.3 at 5.6 eV and 5.6 at 6.8 eV.", "The mean index rises by 0.1333 from 656 to 486 nm, for an Abbe number of 11.8, which doesn't count, since the crystal absorbs at or near those wavelengths.", "Sunlight (AM1.5G) offers 11.3 mA/cm² above the band gap of 2.16 eV, of which a film 500 nm thick on a mirror, with no reflection at its front, absorbs 2.4 by direct transitions. With only the radiative loss of a perfect absorber with that gap, a film's efficiency would be 4.0%. That is as uncertain as the absorption near the edge.", "The shift exceeds the gap that it corrects, so the strength of the absorption near the edge is uncertain. Where that absorption is strong, the index is uncertain too, even at long wavelengths. In a magnet one shift for all transitions is crude, and those within an ion's own shell, which colour many such crystals, are missing. Its magnetic order, with its orbitals, has less symmetry than the given structure, and so adds to any difference between polarisations. Domains, or warmth, would average that part out. With Pu, spin–orbit coupling could lower the edge by anything from almost nothing to about 1.2 eV, and no value from this spectrum is corrected for that. If p, d or f levels of Pu form a band edge, spin–orbit coupling mixes them, which can brighten a weak or forbidden transition, though not one that parity forbids. r²SCAN misplaces the f levels of Pu, so the transitions from or to them are unreliable.", "The order of its spins splits polarisations that the given structure makes alike, so the spread of the onsets is unsure, and the birefringence may owe something to that order.", "The remaining notes are on the crystal's structure and ground state.", "The ground state's moments on plutonium are the spins alone, without the orbital moments that spin–orbit coupling brings. The real moments on plutonium, and their order, may be quite different, or they may vanish.", "In its magnetic order, a distortion strains the crystal by up to 0.4% and shifts atoms by up to 0.06 Å, which is averaged out in the structure that is given."]}, "run_times": {"this_property": ["HSE06 single point with band energies, 2 runs (10 atoms, 54 k-points, bands at 6 k-points, spin-polarised): 2.0 to 2.9 min each on 16 vCPUs (Intel Xeon).", "PBEsol+U single point, 2 runs (10 atoms, 16 k-points, spin-polarised): 10 to 14 s each on 4 vCPUs (Intel Xeon).", "PBEsol+U search for the lowest filling of the orbitals (10 atoms, 16 k-points, spin-polarised, light settings): 2.6 min on 4 vCPUs (Intel Xeon).", "r²SCAN single point with independent-particle optics, 2 runs (10 atoms, 216 k-points, spin-polarised): 91 s (1 k-point for the optics, 48 empty bands) and 16 min (68 empty bands, k·p interpolation between the k-points) on 4 vCPUs (Intel Xeon).", "Together these used 2.7 vCPU-hours."]}}